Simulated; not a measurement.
{"formula": "HfTiCo2Ir2Zn2", "space_group": "P-4m2", "property": "plasma frequency and Fermi velocity", "method": {"name": "r²SCAN", "program": "The DFT code and BoltzTraP2 26.3.1", "known_error": "In our tests on 28 metals, its plasma frequencies missed the measured ones by 13% in the median and were mostly too high, most of all in the magnets Fe and FeSn, at 1.7 and 2.6 times the measured."}, "notes": ["BoltzTraP2 interpolated the bands from 1129 irreducible k-points. The sums over the Fermi surface are at 300 K, without spin–orbit coupling. The plasma frequency is Drude's, unscreened. All electrons are taken to have one mean free path λ, which isn't calculated. Correlations that make electrons heavier are left out.", "These are the figures of the magnetic order that is given, and can change much with that order.", "The remaining notes are on the crystal's structure and ground state.", "r²SCAN puts the magnetic metals Cr, Fe and Co too low in energy beside many of their compounds, so one that has been made can seem unstable, most of all where that element is among its competing phases.", "r²SCAN can give a metal moments that are too large, or that the real one lacks, and can choose the wrong order."], "structure": {"cell": {"a": 4.303, "c": 6.044}, "sites": [["Hf", "1a", 0, 0, 0], ["Ti", "1c", 0.5, 0.5, 0.5], ["Co", "2g", 0, 0.5, 0.2601], ["Ir", "2g", 0, 0.5, 0.7395], ["Zn", "1b", 0.5, 0.5, 0], ["Zn", "1d", 0, 0, 0.5]], "relaxed_in": "r²SCAN", "starting_structure": "a calculated one from the Open Quantum Materials Database"}, "values": {"plasma_frequency_eV": 2.7, "rms_fermi_velocity_1e5_m_per_s": 3.47, "resistivity_times_mean_free_path_1e-16_ohm_m2": 25.6, "lowest_plasma_frequency_eV": 2.0, "highest_plasma_frequency_eV": 2.99, "resistivity_times_mean_free_path_along_best_axis_1e-16_ohm_m2": 21.3, "resistivity_times_mean_free_path_along_worst_axis_1e-16_ohm_m2": 43.0}, "ground_state": {"method": "r²SCAN", "program": "dft", "energy_above_hull_meV_per_atom": 48, "magnetic_order": "antiferromagnetic"}, "notes_on_the_results": {"notes": ["The plasma frequency is 2.99 eV in the ab plane and 2.00 along c, with a root mean square of 2.70. On their own k-mesh, these sums have 0.32 states per eV and atom at the Fermi level.", "The resistivity times λ is 21.3 × 10⁻¹⁶ Ω m² in the ab plane and 43.0 along c, with a harmonic mean of 25.6."]}, "run_times": {"this_property": ["r²SCAN single point with band energies, 9 runs (16 atoms, 400 k-points, spin-polarised): from 65 s (bands at 65 k-points) to 2.6 min (bands at 320 k-points) on 16 vCPUs, summing to 19 min.", "BoltzTraP2, band interpolation and Boltzmann transport, 4 runs (16 atoms, 20 bands): from 5 s (65 irreducible k-points) to 13 s (1,129 irreducible k-points) on 4 vCPUs (AMD EPYC), summing to 31 s.", "Together these used 5.1 vCPU-hours."]}}